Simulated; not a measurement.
{"formula": "Ca4Al2Si2O11", "space_group": "C2", "property": "infrared spectrum", "method": {"name": "r²SCAN, from the harmonic vibrations at Γ and the Born charges", "program": "dft", "known_error": "In our tests of r²SCAN on 200 measured infrared and Raman lines of 41 crystals, half of the frequencies were within 1.6% and nine in ten within 7%, soft ones worst, but no intensity was compared with a measurement."}, "notes": ["By symmetry, the optical modes are 26A + 28B, seen in both Raman and infrared spectra.", "Only a few kinds of bond are examined in naming a mode's motion, so it may also stretch others.", "The lines are at their harmonic, transverse frequencies. Stability away from Γ wasn't calculated. Intensities are areas, averaged over directions and for a mole of the formula as it's written. A relative one has the largest as 100. Brackets give the direction of the field that is absorbed. Only the main shares of the kinetic energy are given.", "The remaining notes are on the crystal's structure and ground state.", "The gap in r²SCAN is typically 20 to 30% too narrow, by our tests."], "caution": "Some of these results are doubtful; see the notes after them.", "structure": {"cell": {"a": 9.146, "b": 5.206, "c": 9.125, "beta": 109.52}, "sites": [["Ca", "2a", 0, 0, 0], ["Ca", "2b", 0, 0.5685, 0.5], ["Ca", "4c", 0.2382, 0.5061, 0.2215], ["Al", "4c", 0.1277, 0.507, 0.8793], ["Si", "4c", 0.1095, 0.0157, 0.3389], ["O", "2a", 0, 0.5334, 0], ["O", "4c", 0.0163, 0.7931, 0.7535], ["O", "4c", 0.0203, 0.2893, 0.2812], ["O", "4c", 0.1662, 0.9541, 0.5193], ["O", "4c", 0.2249, 0.2251, 0.9906], ["O", "4c", 0.2483, 0.9957, 0.2622]], "relaxed_in": "r²SCAN", "starting_structure": "a calculated one from the Materials Cloud three-dimensional crystals database, as copied in the data set Massive Atomic Diversity"}, "values": {"infrared_active_lines": 54, "strongest_line_cm-1": 1083, "its_intensity_km_per_mol": 1227, "total_intensity_km_per_mol": 14502, "highest_polar_longitudinal_frequency_cm-1": 1142, "lines": [{"frequency_cm-1": 90, "symmetry": "B (⊥ b)", "relative_intensity": 0, "raman_active": true, "kinetic_energy": "O 63%, Ca 32%"}, {"frequency_cm-1": 101, "symmetry": "A (∥ b)", "relative_intensity": 2, "raman_active": true, "kinetic_energy": "O 77%"}, {"frequency_cm-1": 133, "symmetry": "B (⊥ b)", "relative_intensity": 50, "raman_active": true, "kinetic_energy": "Ca 58%, O 36%"}, {"frequency_cm-1": 136, "symmetry": "A (∥ b)", "relative_intensity": 6, "raman_active": true, "kinetic_energy": "O 62%, Ca 22%"}, {"frequency_cm-1": 144, "symmetry": "B (⊥ b)", "relative_intensity": 4, "raman_active": true, "kinetic_energy": "O 50%, Ca 30%, Si 15%"}, {"frequency_cm-1": 155, "symmetry": "A (∥ b)", "relative_intensity": 6, "raman_active": true, "kinetic_energy": "Ca 56%, O 40%"}, {"frequency_cm-1": 158, "symmetry": "B (⊥ b)", "relative_intensity": 21, "raman_active": true, "kinetic_energy": "O 53%, Ca 39%"}, {"frequency_cm-1": 168, "symmetry": "A (∥ b)", "relative_intensity": 27, "raman_active": true, "kinetic_energy": "O 78%, Ca 17%", "motion": "turns SiO₄ groups"}, {"frequency_cm-1": 186, "symmetry": "A (∥ b)", "relative_intensity": 44, "raman_active": true, "kinetic_energy": "Ca 67%, O 29%"}, {"frequency_cm-1": 187, "symmetry": "B (⊥ b)", "relative_intensity": 5, "raman_active": true, "kinetic_energy": "Ca 54%, O 44%"}, {"frequency_cm-1": 203, "symmetry": "A (∥ b)", "relative_intensity": 2, "raman_active": true, "kinetic_energy": "Ca 73%, O 27%"}, {"frequency_cm-1": 209, "symmetry": "B (⊥ b)", "relative_intensity": 18, "raman_active": true, "kinetic_energy": "Ca 73%, O 24%"}, {"frequency_cm-1": 213, "symmetry": "B (⊥ b)", "relative_intensity": 3, "raman_active": true, "kinetic_energy": "Ca 82%"}, {"frequency_cm-1": 213, "symmetry": "A (∥ b)", "relative_intensity": 9, "raman_active": true, "kinetic_energy": "Ca 74%, O 23%"}, {"frequency_cm-1": 222, "symmetry": "B (⊥ b)", "relative_intensity": 26, "raman_active": true, "kinetic_energy": "Ca 75%, O 19%"}, {"frequency_cm-1": 224, "symmetry": "B (⊥ b)", "relative_intensity": 5, "raman_active": true, "kinetic_energy": "O 68%, Ca 27%", "motion": "turns SiO₄ groups"}, {"frequency_cm-1": 229, "symmetry": "A (∥ b)", "relative_intensity": 1, "raman_active": true, "kinetic_energy": "Ca 44%, O 41%"}, {"frequency_cm-1": 254, "symmetry": "B (⊥ b)", "relative_intensity": 24, "raman_active": true, "kinetic_energy": "O 58%, Ca 33%"}, {"frequency_cm-1": 254, "symmetry": "A (∥ b)", "relative_intensity": 8, "raman_active": true, "kinetic_energy": "O 49%, Ca 35%"}, {"frequency_cm-1": 257, "symmetry": "B (⊥ b)", "relative_intensity": 10, "raman_active": true, "kinetic_energy": "O 63%, Ca 25%"}, {"frequency_cm-1": 270, "symmetry": "A (∥ b)", "relative_intensity": 2, "raman_active": true, "kinetic_energy": "O 67%, Ca 19%"}, {"frequency_cm-1": 283, "symmetry": "A (∥ b)", "relative_intensity": 0, "raman_active": true, "kinetic_energy": "O 91%"}, {"frequency_cm-1": 305, "symmetry": "B (⊥ b)", "relative_intensity": 51, "raman_active": true, "kinetic_energy": "Ca 75%, O 18%"}, {"frequency_cm-1": 313, "symmetry": "A (∥ b)", "relative_intensity": 0, "raman_active": true, "kinetic_energy": "O 63%, Ca 19%, Si 17%", "motion": "shifts SiO₄ groups"}, {"frequency_cm-1": 371, "symmetry": "B (⊥ b)", "relative_intensity": 25, "raman_active": true, "kinetic_energy": "O 55%, Al 35%"}, {"frequency_cm-1": 376, "symmetry": "B (⊥ b)", "relative_intensity": 18, "raman_active": true, "kinetic_energy": "O 75%, Al 18%"}, {"frequency_cm-1": 377, "symmetry": "A (∥ b)", "relative_intensity": 12, "raman_active": true, "kinetic_energy": "O 89%"}, {"frequency_cm-1": 386, "symmetry": "A (∥ b)", "relative_intensity": 1, "raman_active": true, "kinetic_energy": "O 91%", "motion": "bends SiO₄ groups"}, {"frequency_cm-1": 397, "symmetry": "B (⊥ b)", "relative_intensity": 4, "raman_active": true, "kinetic_energy": "O 91%", "motion": "bends SiO₄ groups"}, {"frequency_cm-1": 413, "symmetry": "B (⊥ b)", "relative_intensity": 43, "raman_active": true, "kinetic_energy": "O 65%, Al 30%"}, {"frequency_cm-1": 421, "symmetry": "A (∥ b)", "relative_intensity": 60, "raman_active": true, "kinetic_energy": "O 54%, Al 43%"}, {"frequency_cm-1": 451, "symmetry": "B (⊥ b)", "relative_intensity": 74, "raman_active": true, "kinetic_energy": "O 68%, Al 17%"}, {"frequency_cm-1": 455, "symmetry": "A (∥ b)", "relative_intensity": 29, "raman_active": true, "kinetic_energy": "O 76%"}, {"frequency_cm-1": 465, "symmetry": "A (∥ b)", "relative_intensity": 14, "raman_active": true, "kinetic_energy": "Al 76%, O 16%", "motion": "stretches Al–O"}, {"frequency_cm-1": 478, "symmetry": "B (⊥ b)", "relative_intensity": 6, "raman_active": true, "kinetic_energy": "Al 80%, O 15%", "motion": "stretches Al–O"}, {"frequency_cm-1": 491, "symmetry": "A (∥ b)", "relative_intensity": 5, "raman_active": true, "kinetic_energy": "Al 57%, O 28%"}, {"frequency_cm-1": 498, "symmetry": "B (⊥ b)", "relative_intensity": 82, "raman_active": true, "kinetic_energy": "O 60%, Si 29%", "motion": "bends SiO₄ groups"}, {"frequency_cm-1": 514, "symmetry": "B (⊥ b)", "relative_intensity": 8, "raman_active": true, "kinetic_energy": "O 77%, Si 20%", "motion": "bends SiO₄ groups"}, {"frequency_cm-1": 514, "symmetry": "A (∥ b)", "relative_intensity": 8, "raman_active": true, "kinetic_energy": "O 71%, Si 23%", "motion": "bends SiO₄ groups"}, {"frequency_cm-1": 526, "symmetry": "A (∥ b)", "relative_intensity": 0, "raman_active": true, "kinetic_energy": "O 68%, Si 30%", "motion": "bends SiO₄ groups"}, {"frequency_cm-1": 529, "symmetry": "B (⊥ b)", "relative_intensity": 2, "raman_active": true, "kinetic_energy": "O 63%, Si 29%", "motion": "bends SiO₄ groups"}, {"frequency_cm-1": 558, "symmetry": "B (⊥ b)", "relative_intensity": 25, "raman_active": true, "kinetic_energy": "O 83%"}, {"frequency_cm-1": 598, "symmetry": "A (∥ b)", "relative_intensity": 0, "raman_active": true, "kinetic_energy": "O 62%, Al 21%", "motion": "bends SiO₄ groups"}, {"frequency_cm-1": 646, "symmetry": "B (⊥ b)", "relative_intensity": 12, "raman_active": true, "kinetic_energy": "O 84%", "motion": "stretches Al–O"}, {"frequency_cm-1": 660, "symmetry": "A (∥ b)", "relative_intensity": 20, "raman_active": true, "kinetic_energy": "O 82%", "motion": "stretches Al–O"}, {"frequency_cm-1": 796, "symmetry": "B (⊥ b)", "relative_intensity": 52, "raman_active": true, "kinetic_energy": "O 91%", "motion": "stretches Al–O"}, {"frequency_cm-1": 851, "symmetry": "A (∥ b)", "relative_intensity": 59, "raman_active": true, "kinetic_energy": "O 64%, Si 35%", "motion": "stretches Si–O antisymmetrically"}, {"frequency_cm-1": 852, "symmetry": "B (⊥ b)", "relative_intensity": 67, "raman_active": true, "kinetic_energy": "O 65%, Si 35%", "motion": "stretches Si–O antisymmetrically"}, {"frequency_cm-1": 869, "symmetry": "B (⊥ b)", "relative_intensity": 58, "raman_active": true, "kinetic_energy": "O 60%, Si 39%", "motion": "stretches Si–O antisymmetrically"}, {"frequency_cm-1": 870, "symmetry": "A (∥ b)", "relative_intensity": 56, "raman_active": true, "kinetic_energy": "O 61%, Si 39%", "motion": "stretches Si–O antisymmetrically"}, {"frequency_cm-1": 909, "symmetry": "B (⊥ b)", "relative_intensity": 4, "raman_active": true, "kinetic_energy": "O 99%", "motion": "stretches Si–O symmetrically"}, {"frequency_cm-1": 919, "symmetry": "A (∥ b)", "relative_intensity": 4, "raman_active": true, "kinetic_energy": "O 97%", "motion": "stretches Si–O symmetrically"}, {"frequency_cm-1": 1058, "symmetry": "A (∥ b)", "relative_intensity": 6, "raman_active": true, "kinetic_energy": "O 55%, Si 45%", "motion": "stretches Si–O antisymmetrically"}, {"frequency_cm-1": 1083, "symmetry": "B (⊥ b)", "relative_intensity": 100, "raman_active": true, "kinetic_energy": "O 59%, Si 39%", "motion": "stretches Si–O antisymmetrically"}]}, "ground_state": {"method": "r²SCAN", "program": "dft", "energy_above_hull_meV_per_atom": 34, "magnetic_order": "none"}, "notes_on_the_results": {"notes": ["The second strongest line, at 498 cm⁻¹, is 82% as strong as the strongest, so a small error could make them change places.", "The Born charges, as means over directions and each element's atoms, are 2.48 for Ca, 3.07 for Al, 3.11 for Si and −2.03 for O. A line's dipole needn't follow from the mean Born charges, since their principal values run from −2.73 to −1.43 for O."]}, "run_times": {"this_property": ["r²SCAN DFPT Γ-point phonons, permittivity and Born charges with their ground state (19 atoms, 64 k-points, further k-points of its own for the field's response): 36 s on 16 vCPUs (AMD EPYC)."]}}